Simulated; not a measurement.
{"formula": "Zr2Pd3Au", "space_group": "P4mm", "property": "orbital make-up of the electronic states", "method": {"name": "r²SCAN, with Löwdin's projections of the states", "program": "our DFT code", "known_error": "In our tests on 61 crystals, our DFT code and VASP agreed within 0.05 eV on a centre and 1 point on a share nine times in ten, but another choice of orbitals often changes a share by 10 to 60% of itself, and typically moves a centre by 0.1 eV, or by 0.3 for an early metal's d and 0.7 for a metal's p."}, "notes": ["Our DFT code projects the states on free atoms' orbitals, made orthogonal by Löwdin's method, and our own script averages over energy, so counts and shares are approximate.", "A shell's centre is the mean energy of the middle 80% of its filled states, over all its element's atoms, and its marks are the means around their 10% and 90% points. Its count includes its share of the bonds, so a formally empty shell has one too.", "Energies are from the Fermi level, and states are counted down to −12 eV, or −17 for Zr 4d. A shell may have gaps between its marks, so its centre is a mean and needn't be a level. Weight in a distant band can pull a mark far out, and the centre too.", "Densities of states are of both spins, and are converged to about 5%, except beside narrow peaks and in dips. Those at the Fermi level are averaged over about 0.1 eV, so beside a steep edge they take in its tail.", "The rest of the states lies in shells that aren't named, such as most elements' outer s, or in no orbital, as between the atoms. Most metals' empty p shells aren't projected on, so their neighbours' counts and shares take in part of that weight.", "These states are calculated without spin–orbit coupling, which would split Au 5d."], "structure": {"cell": {"a": 3.486, "c": 8.663}, "sites": [["Zr", "1a", 0, 0, 0], ["Zr", "1b", 0.5, 0.5, 0.4883], ["Pd", "1a", 0, 0, 0.3294], ["Pd", "1a", 0, 0, 0.6542], ["Pd", "1b", 0.5, 0.5, 0.1546], ["Au", "1b", 0.5, 0.5, 0.8262]], "relaxed_in": "r²SCAN", "starting_structure": "a calculated one from the Open Quantum Materials Database"}, "values": {"filled_shells": {"Zr 4d": {"electrons_per_atom": 2.9, "centre_eV": -2.61, "lower_mark_eV": -5.5, "upper_mark_eV": -0.5}, "Pd 4d": {"electrons_per_atom": 9.2, "centre_eV": -3.19, "lower_mark_eV": -4.7, "upper_mark_eV": -1.8}, "Au 5d": {"electrons_per_atom": 9.5, "centre_eV": -5.17, "lower_mark_eV": -6.0, "upper_mark_eV": -3.0}}, "states_at_the_fermi_level_per_eV_per_atom": 0.3, "mean_states_per_eV_per_atom_in_ranges_from_the_fermi_level": {"−1.5 to 0 eV": 0.57, "−0.3 to 0 eV": 0.33, "0 to 0.3 eV": 0.35, "0 to 1.5 eV": 0.46}, "shares_at_the_fermi_level_percent": {"Zr 4d": 50, "Pd 4d": 13, "Au 5d": 2, "the rest": 35}, "states_at_the_fermi_level_per_eV_per_atom_of_its_element": {"Zr 4d": 0.44, "Pd 4d": 0.076, "Au 5d": 0.031}}, "ground_state": {"method": "r²SCAN", "program": "our DFT code", "energy_above_hull_meV_per_atom": 0, "magnetic_order": "none"}, "notes_on_the_results": {"notes": ["Within 1.5 eV of the Fermi level the density of states, per eV and atom and averaged over about 0.1 eV, is highest (0.77) at −1.35 eV. Within 1.5 eV of the Fermi level it is lowest (0.30) at the Fermi level."]}, "run_times": {"this_property": ["Our DFT code, r²SCAN single point with density of states (6 atoms, 400 k-points, 2,888-point k-mesh for the density of states): 64 s on 4 vCPUs (AMD EPYC)."]}}